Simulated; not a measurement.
{"formula": "Ba2NiRhZn6", "space_group": "R-3m", "property": "optical response and colour of a metal", "method": {"name": "r²SCAN", "program": "dft", "known_error": "In our tests on 21 metals, its reflectance near 633 nm missed the measured one by 4 percentage points in the median, but by 19 to 28 in copper, TiN and AuAl₂, and in an earlier test by 38 in VN."}, "notes": ["The spectrum is that of independent particles, without local fields or spin–orbit coupling. The free electrons' damping isn't calculated, but taken as 0.1 eV. The transitions between bands are smeared by 0.1 eV, and their lifetimes, which would smooth peaks and dips, are left out.", "A reflectance is a flat surface's at normal incidence, and the colour is that of its mirror reflection in daylight. They and ε are means over polarisations. The film is free-standing and has that mean ε, and the sunlight is AM1.5G. The sphere is far smaller than the wavelength, and a value for a range is a mean over photon energy. The dip is the lowest clear local minimum from 390 to 750 nm, and its place is only rough.", "The lowest plasmon is taken as the first energy at which ε₁ rises through zero with an ε₂ under 2, or under 5 if that zero is sharp. The strongest peak of energy loss can lie far higher. Over 8 eV ε₁ often grazes zero, so the plasmon can be many eV wide, and another zero could have counted. Its energy hasn't been tested against measurement."], "values": {"unscreened_plasma_energy_of_free_electrons_eV": 2.61, "least_unscreened_plasma_energy_over_polarisations_eV": 2.21, "polarisation_of_plasmon_and_onset": "along c", "lowest_plasmon_eV": 10.63, "interband_onset_eV": null, "reflectance_percent": {"450 nm": 44, "550 nm": 46, "633 nm": 47, "650 nm": 46}, "permittivity_at_633_nm": {"ε1": 3.8, "ε2": 17}, "dip_in_reflectance": {"wavelength_nm": 720, "reflectance_percent": 42}, "interband_ε2": {"0.5 eV": 63, "0.75 eV": 32, "1 eV": 21, "1.25 eV": 13, "1.5 eV": 13, "2 eV": 17, "3 eV": 9.4, "5 eV": 5.4}, "colour_CIELAB": {"L*": 74, "a*": 2, "b*": 4, "C*": 4}, "sunlight_absorbed_by_an_opaque_piece_percent": 50, "daylight_through_a_10_nm_film_percent": 32, "width_of_hyperbolic_range_eV": 0.0, "absorption_of_a_small_sphere_in_water_um2_per_um3": {"400 to 700 nm": 19, "700 to 1350 nm": 8.5}, "mean_interband_ε2_from_800_to_2500_nm": 25}, "structure": {"cell": {"a": 6.634, "c": 16.829}, "sites": [["Ba", "6c", 0, 0, 0.2847], ["Ni", "3a", 0, 0, 0], ["Rh", "3b", 0, 0, 0.5], ["Zn", "18h", 0.1406, 0.8594, 0.1032]], "relaxed_in": "r²SCAN", "starting_structure": "a calculated one from the Alexandria database"}, "ground_state": {"method": "r²SCAN", "program": "dft", "energy_above_hull_meV_per_atom": 2, "magnetic_order": "none"}, "notes_on_the_results": {"notes": ["The DFT code found the electrons' ground state again for the spectrum, with its own PAW datasets, at the structure that an earlier build had relaxed. The spectrum's ε₁ includes, at each photon energy, the part from the empty bands above those that are summed, and from the atoms' cores where their datasets allow that.", "The free electrons' plasma energy is 2.61 eV (2.2 across c and 3.2 along c). The plasmon is given for light polarised along c, where the crystal conducts best. That polarisation's ε₁ first rises through zero at 1.54 eV, but with an ε₂ of 10 that is too damped to count as a plasmon. The lowest zero that is sharp, or has little loss, is the plasmon at 10.63 eV.", "Up to 8 eV, the mean ε₂ of the transitions between bands has a local peak of 17 at 2.0 eV. For light polarised along c, the ε₂ of the transitions between bands is already over 1 at 0.3 eV, the lowest energy that is looked at, so no onset is given. A clear window, in which it stays under 1 just above the plasmon, is looked for only where the plasmon lies under 5 eV.", "At 633 nm, depending on the polarisation, it reflects 46% across c and 50% along c, a contrast of 3 points by the unrounded values.", "The absorption of a small sphere of it in water has no strong, clear peak between 0.5 and 5 eV, but rises to 88 μm² per μm³ by 5 eV. The sphere's plasmon needs ε₁ near −3.5 and a small ε₂.", "From 2.02 eV to 3.08 eV, ε₁ is negative for one polarisation and positive for another, and that is the widest of several such stretches. But to count as hyperbolic it has to be larger in size than ε₂ in both, and no such range is 0.05 eV wide. Within that stretch it comes nearest at 2.08 eV, where ε is 2.4 + 16i across c and −2.5 + 17i along c.", "ε₁ only grazes zero at the plasmon of 10.63 eV, so a small change in ε₁ would remove that crossing. At energies just above the plasmon it stays under 0.02, and it turns negative again at 10.79 eV. Its widest positive stretch after that is from 11.20 eV to the spectrum's end, at 21.77 eV.", "The remaining notes are on the crystal's structure and ground state.", "The crystal's relaxation began in space group C2/m with 10 atoms in the primitive cell, and ended within 0.03 Å of the higher symmetry of space group R-3m."]}, "run_times": {"this_property": ["r²SCAN single point with independent-particle optics (10 atoms, 300 k-points, 81 empty bands, k·p interpolation between the k-points): 1.7 min on 16 vCPUs (Intel Xeon)."]}}